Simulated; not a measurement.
{"formula": "Rb2AcNpO6", "space_group": "Fm-3m", "property": "orbital make-up of the electronic states", "method": {"name": "r²SCAN, with Löwdin's projections of the states", "program": "our DFT code", "known_error": "In our tests on 61 crystals, our DFT code and VASP agreed within 0.05 eV on a centre and 1 point on a share nine times in ten, but another choice of orbitals often changes a share by 10 to 60% of itself, and typically moves a centre by 0.1 eV, or by 0.3 for an early metal's d and 0.7 for a metal's p."}, "notes": ["Our DFT code projects the states on free atoms' orbitals, made orthogonal by Löwdin's method, and our own script averages over energy, so counts and shares are approximate.", "A shell's centre is the mean energy of the middle 80% of its filled states, over all its element's atoms, and its marks are the means around their 10% and 90% points. Its count includes its share of the bonds, so a formally empty shell has one too.", "What a shell has below the lowest energy that is counted, as in the 2s bands of N, O and F, is left out, so its count can be short.", "Energies are from the valence-band top, and states are counted down to −12 eV, or −17 for Rb 4p. A shell may have gaps between its marks, so its centre is a mean and needn't be a level. Weight in a distant band can pull a mark far out, and the centre too.", "In reality the 5f states of Np are much changed by spin–orbit coupling and by correlation, which are left out, so their figures are only a rough guide.", "The shares of the highest filled and the lowest empty state are means over any states that are degenerate with them. Those within 0.3 eV can differ, since a flatter band nearby can outweigh that state.", "The rest of the states lies in shells that aren't named, such as most elements' outer s, or in no orbital, as between the atoms. Most metals' empty p shells aren't projected on, so their neighbours' counts and shares take in part of that weight.", "The d shells of Ac and Np are wide enough to take in part of the neighbours' states, so their weight in the filled states can be too high.", "The f shell of Ac is empty in the free atom, so its count is mixed in from other states, and its weight in the filled states depends much on the projection.", "These states are calculated without spin–orbit coupling, which would split Rb 4p.", "The remaining notes are on the crystal's structure and ground state.", "Where empty 5f levels set the gap, that in r²SCAN can be far narrower than a hybrid functional's, and we haven't tested it against measurement.", "With spin–orbit coupling a gap in r²SCAN is usually too narrow, so it needn't be nearer the real one than the gap without."], "values": {"filled_shells": {"Rb 4p": {"electrons_per_atom": 5.9, "centre_eV": -9.43, "lower_mark_eV": -9.5, "upper_mark_eV": -9.4}, "Ac 6d": {"electrons_per_atom": 1.1, "centre_eV": -2.41, "lower_mark_eV": -5.8, "upper_mark_eV": -0.7}, "Ac 5f": {"electrons_per_atom": 0.5, "centre_eV": -1.89, "lower_mark_eV": -6.9, "upper_mark_eV": -0.4}, "Np 6d": {"electrons_per_atom": 1.8, "centre_eV": -2.99, "lower_mark_eV": -4.4, "upper_mark_eV": -2.7}, "Np 5f": {"electrons_per_atom": 3.5, "centre_eV": -1.99, "lower_mark_eV": -2.6, "upper_mark_eV": -0.6}, "O 2p": {"electrons_per_atom": 4.6, "centre_eV": -1.8, "lower_mark_eV": -3.2, "upper_mark_eV": -0.4}}, "shares_within_0.3_eV_of_the_valence_band_top_percent": {"O 2p": 76, "Np 5f": 11, "Ac 5f": 1, "Ac 6d": 1, "the rest": 10}, "shares_within_0.3_eV_of_the_conduction_band_bottom_percent": {"Np 5f": 100}, "shares_of_the_highest_filled_state_percent": {"O 2p": 78, "Np 5f": 11, "the rest": 11}, "shares_of_the_lowest_empty_state_percent": {"Np 5f": 100}}, "structure": {"cell": {"a": 8.987}, "sites": [["Rb", "8c", 0.25, 0.25, 0.25], ["Ac", "4a", 0, 0, 0], ["Np", "4b", 0.5, 0.5, 0.5], ["O", "24e", 0.2752, 0, 0]], "relaxed_in": "r²SCAN", "starting_structure": "a calculated one from the Alexandria database"}, "ground_state": {"method": "r²SCAN", "program": "our DFT code", "energy_above_hull_meV_per_atom": 14, "magnetic_order": "none"}, "notes_on_the_results": {"notes": ["The highest energy at which Rb 4p holds most of the states is −9.34 eV, and the next band begins 5.50 eV above that."]}, "run_times": {"this_property": ["Our DFT code, r²SCAN single point with density of states (10 atoms, 5×5×5 k-mesh, 11×11×11 k-mesh for the density of states): 7 s on 16 vCPUs (AMD EPYC)."]}}